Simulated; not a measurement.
{"material": "amorphous Ga₀.₅Si₀.₅O₁.₅N₀.₁₇ on 4H-SiC", "family": "amorphous insulators on GaN and silicon carbide", "design": {"channel": "4H-SiC", "host": "Si", "guest": "Ga", "share": 0.5, "nitrogen": 0.1}, "what": "one cell of amorphous Ga₀.₅Si₀.₅O₁.₅N₀.₁₇", "formula": "Ga23N7O70Si23", "method": "Quenched from the melt with the learned potential PET-MAD, which also gave the vibrations, and relaxed with its cell in r²SCAN (our DFT code). The gap with vibrations is from one snapshot, so its difference from the gap at rest is noisy. A gap is at Γ. It passes over one filled level for every 20 anions, and up to as many empty ones that are spread over fewer than ten atoms. The optical permittivity is from r²SCAN in VASP.", "check_against_measurements": {"summary": "Barriers for holes were compared with 18 photoemission values from three groups, mostly of simple oxides on GaN. A change of insulator within one group's values was 0.63 eV off, against 1.03 eV for predicting no change, but among the metal oxides alone it was hardly better than predicting no change. Barriers for electrons failed the same check (1.6 eV off, no better than no change), and oxynitrides, the interface's own dipole and the other properties are unchecked.", "properties": {"barrier for holes": {"bar": "missed, with an error in a change of 0.63 eV, where 0.5 was allowed and predicting no change gives 1.03", "least_change_taken_as_resolved": "0.65 eV"}}, "failed": {"barrier for electrons": "an error in a change of 1.63 eV, against a bar of 0.50 and 1.60 for predicting no change"}}, "known_limit": "Against 12 measured cases on GaN and SiC, ten of this method's conduction edges were within about 0.8 eV, as often high as low. MgO's was about 3 eV too low, and that of an oxide of Al and Ti 1.5 eV too high. So a change in the barrier for electrons between insulators was no better than predicting none.", "caveats": ["By our own rule, a cell is partly crystallised if its cations' strongest Bragg peak is over half a perfect crystal's. Glassy ones have 0.15 to 0.4 of it, and some lie between.", "The hybrid's gaps of these glasses can miss those of real films by about 2 eV either way. Silica's is 9.9 eV against a measured 8.9 (Afanas'ev and Stesmans, 2000), and MgO's barriers on GaN are 2.3 eV for holes and 0.1 for electrons, against a measured 1.2 and 2.8 (Supardan and colleagues, 2019)."], "quench_ps": 14.1, "partly_crystallised": false, "density_g_cm3": 3.333, "optical_permittivity_zz": 2.666, "gap_ev": {"r2scan": 3.379, "hse06": 4.516, "dielectric_dependent_pbe0": 6.551, "dielectric_dependent_pbe0_with_vibrations": 6.206}, "cations": {"Ga": {"anions_around": 4.174, "median_bond_angstrom": 1.878}, "Si": {"anions_around": 4.0, "median_bond_angstrom": 1.623}}, "largest_force_left_ev_angstrom": 0.034, "structure_from_learned_potential": {"lattice_angstrom": [[12.028, 0.0, 0.0], [0.0, 12.028, 0.0], [0.0, 0.0, 12.028]], "sites_fractional": [["O", 0.6624, 0.263, 0.2877], ["O", 0.1003, 0.0513, 0.4358], ["O", 0.8247, 0.0477, 0.7418], ["Si", 0.5831, 0.703, 0.7837], ["Si", 0.2746, 0.9004, 0.644], ["Ga", 0.4179, 0.3419, 0.8591], ["Ga", 0.1734, 0.7196, 0.8207], ["O", 0.7627, 0.3917, 0.8052], ["N", 0.2705, 0.237, 0.3666], ["O", 0.7774, 0.8651, 0.4889], ["Si", 0.9345, 0.6156, 0.2861], ["Ga", 0.3415, 0.1863, 0.0646], ["Si", 0.8814, 0.7801, 0.4778], ["Si", 0.7066, 0.4372, 0.0641], ["O", 0.0816, 0.3399, 0.7695], ["O", 0.8017, 0.775, 0.9981], ["Ga", 0.3515, 0.6008, 0.0303], ["O", 0.2529, 0.0263, 0.6846], ["Ga", 0.1342, 0.1985, 0.437], ["O", 0.175, 0.9214, 0.0326], ["O", 0.4906, 0.1641, 0.3519], ["Ga", 0.0594, 0.86, 0.964], ["Ga", 0.0739, 0.5717, 0.0276], ["O", 0.2934, 0.8462, 0.2021], ["Ga", 0.7945, 0.5291, 0.8504], ["Si", 0.2927, 0.9287, 0.0947], ["Ga", 0.3658, 0.5665, 0.6963], ["Si", 0.6664, 0.3145, 0.8564], ["O", 0.9667, 0.2985, 0.2376], ["O", 0.3618, 0.1995, 0.7483], ["O", 0.2275, 0.2535, 0.9552], ["O", 0.184, 0.4485, 0.3019], ["Ga", 0.9559, 0.9286, 0.7513], ["O", 0.9789, 0.2676, 0.0164], ["O", 0.4938, 0.6054, 0.768], ["O", 0.2779, 0.6499, 0.3059], ["O", 0.1488, 0.4734, 0.9337], ["Ga", 0.7459, 0.2175, 0.4023], ["O", 0.2017, 0.5976, 0.7289], ["O", 0.6594, 0.6964, 0.1375], ["O", 0.9995, 0.4696, 0.1037], ["O", 0.8061, 0.3663, 0.1162], ["Ga", 0.239, 0.3918, 0.0286], ["Si", 0.7037, 0.9717, 0.4532], ["Si", 0.2788, 0.3507, 0.2822], ["Si", 0.3685, 0.1407, 0.4033], ["O", 0.7177, 0.9705, 0.9133], ["Si", 0.7771, 0.6684, 0.0763], ["O", 0.3733, 0.1501, 0.5403], ["O", 0.5999, 0.0638, 0.7429], ["O", 0.871, 0.7041, 0.5907], ["O", 0.6865, 0.966, 0.3208], ["O", 0.178, 0.8722, 0.5565], ["O", 0.5746, 0.577, 0.3714], ["Si", 0.0681, 0.9451, 0.514], ["O", 0.2112, 0.5653, 0.1161], ["Si", 0.8422, 0.7011, 0.7224], ["Ga", 0.389, 0.827, 0.8706], ["Si", 0.5604, 0.1919, 0.2401], ["O", 0.8734, 0.6956, 0.374], ["O", 0.7125, 0.1884, 0.8724], ["O", 0.4748, 0.2495, 0.1508], ["N", 0.4377, 0.6736, 0.1468], ["O", 0.8379, 0.3274, 0.4244], ["O", 0.0663, 0.6405, 0.2612], ["Ga", 0.4635, 0.6415, 0.446], ["O", 0.7122, 0.652, 0.7698], ["O", 0.394, 0.8806, 0.0146], ["O", 0.084, 0.8522, 0.811], ["O", 0.0729, 0.7021, 0.9568], ["O", 0.5781, 0.9575, 0.51], ["O", 0.0526, 0.3218, 0.4339], ["Si", 0.6613, 0.9723, 0.1895], ["O", 0.9334, 0.9438, 0.9599], ["N", 0.9907, 0.9926, 0.6187], ["O", 0.4381, 0.958, 0.8012], ["Si", 0.0588, 0.2246, 0.696], ["Ga", 0.5269, 0.7836, 0.0643], ["O", 0.2881, 0.8089, 0.7456], ["O", 0.5418, 0.7602, 0.9059], ["Ga", 0.1766, 0.4564, 0.7834], ["O", 0.1733, 0.2127, 0.6137], ["O", 0.3061, 0.6951, 0.9181], ["N", 0.3892, 0.4442, 0.0017], ["O", 0.328, 0.4278, 0.7627], ["O", 0.6122, 0.0941, 0.1655], ["Ga", 0.4403, 0.9092, 0.4349], ["Ga", 0.0809, 0.2362, 0.9146], ["O", 0.5634, 0.8905, 0.1582], ["Si", 0.8076, 0.911, 0.9961], ["Ga", 0.4676, 0.4011, 0.1351], ["Ga", 0.5319, 0.9359, 0.6662], ["Ga", 0.4616, 0.1073, 0.8237], ["N", 0.4433, 0.7741, 0.3656], ["O", 0.3468, 0.0113, 0.3784], ["O", 0.6355, 0.359, 0.9818], ["Si", 0.9404, 0.3491, 0.1155], ["Ga", 0.5699, 0.6084, 0.228], ["O", 0.0602, 0.1386, 0.802], ["O", 0.6064, 0.4713, 0.1543], ["Si", 0.717, 0.0665, 0.8173], ["O", 0.933, 0.4917, 0.333], ["N", 0.7577, 0.552, 0.9987], ["O", 0.8722, 0.6456, 0.1688], ["O", 0.2521, 0.3018, 0.154], ["O", 0.3971, 0.8972, 0.5858], ["Ga", 0.8766, 0.0965, 0.5981], ["Si", 0.2923, 0.1488, 0.6465], ["O", 0.3802, 0.5848, 0.5509], ["O", 0.776, 0.9519, 0.1208], ["O", 0.551, 0.3204, 0.7892], ["Si", 0.9488, 0.3598, 0.3595], ["O", 0.9094, 0.5995, 0.7811], ["O", 0.9491, 0.2284, 0.6242], ["Si", 0.362, 0.7443, 0.2554], ["Si", 0.1825, 0.5734, 0.2535], ["O", 0.5836, 0.7985, 0.6922], ["O", 0.4407, 0.1999, 0.9436], ["N", 0.7637, 0.0944, 0.4901], ["O", 0.3184, 0.0552, 0.127], ["O", 0.9956, 0.8471, 0.4518], ["O", 0.8515, 0.8217, 0.774], ["O", 0.3935, 0.4213, 0.268]]}, "structure_after_r2scan": {"lattice_angstrom": [[11.956, 0.294, 0.095], [0.294, 12.04, 0.193], [0.095, 0.193, 12.013]], "sites_fractional": [["O", 0.6546, 0.2667, 0.2813], ["O", 0.0992, 0.0522, 0.4318], ["O", 0.8198, 0.0436, 0.7379], ["Si", 0.5877, 0.7033, 0.7833], ["Si", 0.2758, 0.8965, 0.641], ["Ga", 0.4278, 0.3548, 0.8687], ["Ga", 0.1755, 0.7216, 0.8235], ["O", 0.7745, 0.3886, 0.8096], ["N", 0.2689, 0.2343, 0.3663], ["O", 0.7827, 0.8694, 0.4993], ["Si", 0.9305, 0.6202, 0.2877], ["Ga", 0.3435, 0.1894, 0.0617], ["Si", 0.8878, 0.7822, 0.4805], ["Si", 0.7086, 0.4344, 0.0656], ["O", 0.0826, 0.3455, 0.7641], ["O", 0.7969, 0.7708, 0.9924], ["Ga", 0.3516, 0.6032, 0.0354], ["O", 0.2479, 0.0209, 0.6816], ["Ga", 0.1322, 0.1978, 0.438], ["O", 0.1699, 0.9294, 0.032], ["O", 0.493, 0.1572, 0.3511], ["Ga", 0.0607, 0.8653, 0.9639], ["Ga", 0.0701, 0.575, 0.0288], ["O", 0.2885, 0.8503, 0.2033], ["Ga", 0.803, 0.5243, 0.8532], ["Si", 0.288, 0.9325, 0.093], ["Ga", 0.3677, 0.5696, 0.701], ["Si", 0.6725, 0.3177, 0.8566], ["O", 0.9737, 0.3015, 0.2441], ["O", 0.3525, 0.194, 0.7431], ["O", 0.232, 0.26, 0.956], ["O", 0.182, 0.4504, 0.3067], ["Ga", 0.9522, 0.9261, 0.7493], ["O", 0.9884, 0.2701, 0.022], ["O", 0.4969, 0.6123, 0.7635], ["O", 0.2743, 0.6498, 0.3051], ["O", 0.1448, 0.4779, 0.9316], ["Ga", 0.7396, 0.2222, 0.397], ["O", 0.2014, 0.6032, 0.7304], ["O", 0.655, 0.6936, 0.1376], ["O", 0.9999, 0.4711, 0.1061], ["O", 0.8101, 0.3641, 0.1225], ["Ga", 0.2388, 0.3974, 0.0281], ["Si", 0.7049, 0.9736, 0.4533], ["Si", 0.2769, 0.3496, 0.2826], ["Si", 0.3693, 0.1349, 0.4018], ["O", 0.7097, 0.9702, 0.9134], ["Si", 0.7742, 0.6654, 0.0747], ["O", 0.3721, 0.1389, 0.5385], ["O", 0.5948, 0.0672, 0.7404], ["O", 0.8836, 0.6999, 0.592], ["O", 0.6875, 0.9538, 0.3223], ["O", 0.1823, 0.8694, 0.5532], ["O", 0.5728, 0.5635, 0.3703], ["Si", 0.0695, 0.9447, 0.5112], ["O", 0.21, 0.5655, 0.117], ["Si", 0.8496, 0.6968, 0.7236], ["Ga", 0.3893, 0.8256, 0.8696], ["Si", 0.5612, 0.1881, 0.2381], ["O", 0.8729, 0.7051, 0.3745], ["O", 0.7099, 0.187, 0.8672], ["O", 0.473, 0.2448, 0.1473], ["N", 0.4352, 0.675, 0.148], ["O", 0.828, 0.3302, 0.4193], ["O", 0.0621, 0.6427, 0.2609], ["Ga", 0.4628, 0.6332, 0.447], ["O", 0.719, 0.6479, 0.7694], ["O", 0.39, 0.8792, 0.013], ["O", 0.0871, 0.8566, 0.8108], ["O", 0.0722, 0.7081, 0.9615], ["O", 0.5776, 0.9597, 0.5085], ["O", 0.0455, 0.3225, 0.4421], ["Si", 0.6627, 0.9649, 0.1905], ["O", 0.9264, 0.9412, 0.9521], ["N", 0.9913, 0.9923, 0.6169], ["O", 0.436, 0.9579, 0.7997], ["Si", 0.0547, 0.2295, 0.6967], ["Ga", 0.5249, 0.7858, 0.066], ["O", 0.2925, 0.8054, 0.7447], ["O", 0.5418, 0.755, 0.9068], ["Ga", 0.1748, 0.4601, 0.781], ["O", 0.1673, 0.2102, 0.6091], ["O", 0.3053, 0.6972, 0.921], ["N", 0.3901, 0.4465, 0.0048], ["O", 0.3304, 0.4313, 0.7689], ["O", 0.6227, 0.0926, 0.1671], ["Ga", 0.4447, 0.9026, 0.4334], ["Ga", 0.0877, 0.2406, 0.9142], ["O", 0.5613, 0.8943, 0.1545], ["Si", 0.8033, 0.9059, 0.9927], ["Ga", 0.4686, 0.3978, 0.1368], ["Ga", 0.5306, 0.9387, 0.6648], ["Ga", 0.4551, 0.107, 0.8217], ["N", 0.4407, 0.7684, 0.3656], ["O", 0.3506, 0.008, 0.3735], ["O", 0.643, 0.3565, 0.9844], ["Si", 0.9462, 0.3505, 0.1198], ["Ga", 0.5661, 0.6033, 0.2277], ["O", 0.0641, 0.1448, 0.8058], ["O", 0.6034, 0.469, 0.152], ["Si", 0.7111, 0.0664, 0.8145], ["O", 0.9274, 0.4961, 0.3375], ["N", 0.7591, 0.5496, 0.0003], ["O", 0.8685, 0.6478, 0.1696], ["O", 0.2513, 0.3064, 0.1548], ["O", 0.4006, 0.8917, 0.5843], ["Ga", 0.8747, 0.0997, 0.5955], ["Si", 0.2877, 0.1425, 0.6441], ["O", 0.3801, 0.5803, 0.5545], ["O", 0.7777, 0.9388, 0.1207], ["O", 0.5575, 0.3402, 0.7901], ["Si", 0.9443, 0.3627, 0.3629], ["O", 0.9198, 0.5944, 0.7868], ["O", 0.941, 0.2295, 0.6313], ["Si", 0.3578, 0.7447, 0.2572], ["Si", 0.1814, 0.5751, 0.2544], ["O", 0.5941, 0.8037, 0.6948], ["O", 0.4445, 0.2029, 0.9381], ["N", 0.7625, 0.096, 0.4838], ["O", 0.3152, 0.0573, 0.1203], ["O", 0.0004, 0.8476, 0.4516], ["O", 0.8544, 0.8167, 0.7718], ["O", 0.392, 0.4161, 0.2689]]}, "run_times": ["r²SCAN and HSE06 on the channel's crystal in our DFT code (8 atoms): 8 s on 16 vCPUs (Intel Xeon).", "melt, quench and vibrations of the glass with PET-MAD, 6 runs (123 atoms): 1,172 to 3,433 s each on 4 vCPUs (AMD EPYC, Intel Xeon).", "r²SCAN relaxation of the glass in our DFT code, 6 runs (123 atoms): 211 to 495 s each on 16 vCPUs (AMD EPYC, Intel Xeon).", "levels of the glass in our DFT code, once with HSE06 and twice with dielectric-dependent PBE0, 6 runs (123 atoms): 395 to 811 s each on 16 vCPUs (AMD EPYC, Intel Xeon).", "melt and quench of the insulator on the channel with PET-MAD, 10 runs (292 atoms): 1,325 to 2,921 s each on 16 vCPUs (AMD EPYC).", "r²SCAN relaxation of the stack in our DFT code, 10 runs (388 atoms): 218 to 631 s each on 16 vCPUs (Intel Xeon)."]}